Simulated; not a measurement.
{"formula": "Ba2Pd3ZnSb4", "space_group": "P-4m2", "property": "relaxed structure and formation energy", "method": {"name": "r²SCAN+rVV10", "program": "dft"}, "notes": ["A learned potential took the relaxation's first steps, and DFT finished it. No distortion of lower symmetry was looked for, except any that an order of spins or orbitals brings, so the crystal may be unstable against one.", "The values with spin–orbit coupling rest on a further run, with no atom moved. All the others leave it out.", "The hull is built from a list of measured and predicted phases of these elements, in the same method. Most of those were relaxed by a learned potential and then loosely by DFT, which in a few left the potential's cell as it was.", "In our tests the cohesive energies of 22 transition metals missed by 0.4 eV per atom on average, and a compound carries its elements' errors in proportion.", "The states at the Fermi level are averaged over about 0.1 eV.", "A label such as Pd1 counts that element's sites, in the structure's order.", "The formation energy is relative to bcc Ba, fcc Pd (ferromagnetic in r²SCAN+rVV10, unlike the real metal; the moments lower that metal by about 10 meV per Pd atom), hcp Zn and rhombohedral Sb.", "Our list of phases has no other structure of this formula, so none was compared."], "values": {"formation_energy_eV_per_atom": -0.82, "energy_above_hull_meV_per_atom": 32, "cohesive_energy_eV_per_atom": 3.89, "band_gap_eV": 0.0, "states_at_fermi_level_per_eV_per_atom": 0.35, "unenhanced_sommerfeld_coefficient_mJ_per_K2_per_mol_of_atoms": 0.82, "density_g_per_cm3": 7.8, "volume_Å3_per_atom": 24.39, "magnetic_order": "none", "formation_energy_with_spin_orbit_eV_per_atom": -0.817, "band_gap_with_spin_orbit_eV": 0.0, "states_at_fermi_level_with_spin_orbit_per_eV_per_atom": 0.35, "dimensions_of_bonding": 3, "is_polar": false, "nearest_neighbours_Å": {"Pd–Sb": 2.7, "Zn–Sb": 2.76, "Ba–Sb": 3.58}, "neighbours": {"Ba": "8 Sb (4 at 3.58 and 4 at 3.63 Å), 6 Pd (2 at 3.59 and 4 at 3.64 Å) and 2 Zn at 3.59 Å [1 more Sb at 4.13 Å]", "Pd1": "4 Sb at 2.76 Å, 4 Zn at 3.34 Å and 4 Ba at 3.59 Å", "Pd2": "5 Sb (1 at 2.70 and 4 at 2.71 Å) and 4 Ba at 3.64 Å", "Zn": "4 Sb at 2.76 Å, 4 Pd at 3.34 Å and 4 Ba at 3.59 Å", "Sb1 and Sb2": "4 Pd at 2.71 Å, 4 Sb at 3.34 Å and 4 Ba at 3.63 Å", "Sb3": "3 Pd (1 at 2.70 and 2 at 2.76 Å), 2 Zn at 2.76 Å and 4 Ba at 3.58 Å [1 more Ba at 4.13 Å]"}, "lowest_mixture_of_other_formulas": [{"formula": "BaPdSb2", "space_group": "Cmcm", "share_of_atoms": 0.8, "formation_energy_eV_per_atom": -0.915, "structure_is_from": "the Materials Project"}, {"formula": "PdZn", "space_group": "P4/mmm", "share_of_atoms": 0.2, "formation_energy_eV_per_atom": -0.6, "structure_is_from": "the Materials Project"}], "energy_above_that_mixture_meV_per_atom": 32}, "structure": {"cell": {"a": 4.726, "c": 10.918}, "sites": [["Ba", "2g", 0, 0.5, 0.2475], ["Pd", "1a", 0, 0, 0], ["Pd", "2g", 0, 0.5, 0.6213], ["Zn", "1b", 0.5, 0.5, 0], ["Sb", "1c", 0.5, 0.5, 0.5], ["Sb", "1d", 0, 0, 0.5], ["Sb", "2g", 0, 0.5, 0.869]], "relaxed_in": "r²SCAN+rVV10", "before_relaxation": {"source": "a calculated one from the Alexandria database", "space_group": "P-4m2", "cell": {"a": 4.772, "c": 11.099}, "sites": [["Ba", "2g", 0, 0.5, 0.2467], ["Pd", "1a", 0, 0, 0], ["Pd", "2g", 0, 0.5, 0.6227], ["Zn", "1b", 0.5, 0.5, 0], ["Sb", "1c", 0.5, 0.5, 0.5], ["Sb", "1d", 0, 0, 0.5], ["Sb", "2g", 0, 0.5, 0.8687]]}}, "notes_on_the_results": {"notes": ["No lower state came from starting with parallel or opposed spins."], "on_the_method": {"known_error": "On compounds with a large volume per atom in our tests, it missed measured formation enthalpies by 0.06 eV per atom and volumes by 1.7% on average. Its competing phases and elements may have used any of our builds. Put on one zero, their energies agreed within 0.13 meV per atom in nine of ten, but about one magnetic run in fifty ended in another state."}}, "run_times": {"relaxation_and_ground_state": ["The learned potential PET-MAD, first guess at the structure, which DFT may not use (10 atoms): 16 s on 4 vCPUs (AMD EPYC).", "r²SCAN+rVV10 single point, 8 runs (10 atoms): from 13 s (128 k-points, light settings) to 31 s (128 k-points, spin-polarised, light settings) on 4 vCPUs (AMD EPYC), summing to 3.1 min.", "r²SCAN+rVV10 single point, 3 runs (20 atoms, 64 k-points, spin-polarised, light settings): 15 to 18 s each on 16 vCPUs (AMD EPYC), summing to 49 s.", "r²SCAN+rVV10 relaxation (10 atoms, 192 k-points, 5 steps): 12 s on 16 vCPUs (AMD EPYC).", "r²SCAN+rVV10 single point with band energies (10 atoms, 196 k-points, bands at 101 k-points): 15 s on 16 vCPUs (AMD EPYC).", "r²SCAN+rVV10 single point with density of states (10 atoms, 72 k-points, 576-point k-mesh for the density of states): 13 s on 16 vCPUs (AMD EPYC).", "r²SCAN+rVV10+SOC single point with density of states (10 atoms, 72 k-points, 576-point k-mesh for the density of states): 31 s on 16 vCPUs (AMD EPYC).", "Together these used 45 vCPU-minutes."]}}